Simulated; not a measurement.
{"formula": "Ti2Rh5Ge", "space_group": "Pbam", "property": "optical response and colour of a metal", "method": {"name": "r²SCAN", "program": "dft", "known_error": "In our tests on 21 metals, its reflectance near 633 nm missed the measured one by 4 percentage points in the median, but by 19 to 28 in copper, TiN and AuAl₂, and in an earlier test by 38 in VN."}, "notes": ["The spectrum is that of independent particles, without local fields or spin–orbit coupling. The free electrons' damping isn't calculated, but taken as 0.1 eV. The transitions between bands are smeared by 0.1 eV, and their lifetimes, which would smooth peaks and dips, are left out.", "A reflectance is a flat surface's at normal incidence, and the colour is that of its mirror reflection in daylight. They and ε are means over polarisations. The film is free-standing and has that mean ε, and the sunlight is AM1.5G. The sphere is far smaller than the wavelength, and a value for a range is a mean over photon energy.", "The lowest plasmon is taken as the first energy at which ε₁ rises through zero with an ε₂ under 2, or under 5 if that zero is sharp. The strongest peak of energy loss can lie far higher. Over 8 eV ε₁ often grazes zero, so the plasmon can be many eV wide, and another zero could have counted. Its energy hasn't been tested against measurement."], "values": {"unscreened_plasma_energy_of_free_electrons_eV": 2.63, "least_unscreened_plasma_energy_over_polarisations_eV": 1.97, "polarisation_of_plasmon_and_onset": "along a", "lowest_plasmon_eV": 22.44, "interband_onset_eV": null, "reflectance_percent": {"450 nm": 62, "550 nm": 58, "633 nm": 58, "650 nm": 57}, "permittivity_at_633_nm": {"ε1": 19, "ε2": 34}, "interband_ε2": {"0.5 eV": 39, "0.75 eV": 32, "1 eV": 35, "1.25 eV": 29, "1.5 eV": 28, "2 eV": 34, "3 eV": 35, "5 eV": 9.7}, "colour_CIELAB": {"L*": 81, "a*": 1, "b*": -4, "C*": 4}, "sunlight_absorbed_by_an_opaque_piece_percent": 42, "daylight_through_a_10_nm_film_percent": 11, "width_of_hyperbolic_range_eV": 0.0, "absorption_of_a_small_sphere_in_water_um2_per_um3": {"400 to 700 nm": 6.3, "700 to 1350 nm": 2.9}, "mean_interband_ε2_from_800_to_2500_nm": 32}, "structure": {"cell": {"a": 5.376, "b": 10.552, "c": 3.938}, "sites": [["Ti", "4g", 0.1787, 0.1408, 0], ["Rh", "2b", 0, 0, 0.5], ["Rh", "4g", 0.193, 0.3906, 0], ["Rh", "4h", 0.0685, 0.7439, 0.5], ["Ge", "2d", 0, 0.5, 0.5]], "relaxed_in": "r²SCAN", "starting_structure": "a calculated one from the Alexandria database"}, "ground_state": {"method": "r²SCAN", "program": "dft", "energy_above_hull_meV_per_atom": 0, "magnetic_order": "none"}, "notes_on_the_results": {"notes": ["The free electrons' plasma energy is 2.63 eV (3.2 along a, 2.0 along b and 2.6 along c). The plasmon is given for light polarised along a, where the crystal conducts best. That polarisation's ε₁ first rises through zero at 0.57 eV, but with an ε₂ of 28 that is too damped to count as a plasmon. The lowest zero that is sharp, or has little loss, is the plasmon at 22.44 eV.", "Up to 8 eV, the mean ε₂ of the transitions between bands has a local peak of 39 at 2.7 eV. For light polarised along a, the ε₂ of the transitions between bands is already over 1 at 0.3 eV, the lowest energy that is looked at, so no onset is given. A clear window, in which it stays under 1 just above the plasmon, is looked for only where the plasmon lies under 5 eV.", "The absorption of a small sphere of it in water has no strong, clear peak between 0.5 and 5 eV, but rises to 52 μm² per μm³ by 5 eV. The sphere's plasmon needs ε₁ near −3.5 and a small ε₂.", "From 0.3 eV, the lowest energy that is looked at, to 0.56 eV, ε₁ is negative for one polarisation and positive for another, and that is the widest of several such stretches. But to count as hyperbolic it has to be larger in size than ε₂ in both, and no such range is 0.05 eV wide. Within that stretch it comes nearest at 0.41 eV, where ε is −31 + 51i along a, 26 + 42i along b and 7.4 + 70i along c."]}, "run_times": {"this_property": ["r²SCAN single point with independent-particle optics (16 atoms, 288 k-points, 144-point k-mesh for the optics, 264 bands, k·p interpolation between the k-points): 5.5 min on 4 vCPUs (AMD EPYC)."]}}